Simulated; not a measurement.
{"title": "SiH₃Cl(g) → SiH₃* + Cl*, at whichever two nearby dimer atoms give the lowest path (bare Ge and bare Ge) on Ge(001)-2×1", "sort": "dissociative adsorption", "process": "epitaxy on Ge from the vapour, or its doping, pretreatment or contamination", "equation": "SiH₃Cl(g) → SiH₃* + Cl*", "surface": "Ge(001)-2×1: rows of dimers, eight to a cell. It is clean. The site is whichever two nearby dimer atoms give the lowest path (Ge and Ge), which are bare. In the equation, * marks a group on the surface.", "molecules": ["chlorosilane"], "series": [{"series": "dissociative adsorption, as the reaction changes (crystal: Ge; face: (001)-2×1; cover of the other sites: none; at whichever two nearby dimer atoms give the lowest path (bare Ge and bare Ge))", "what_changes": "the reaction", "here": "SiH₃Cl(g) → SiH₃* + Cl*"}, {"series": "dissociative adsorption, as the crystal changes (reaction: SiH₃Cl(g) → SiH₃* + Cl*; face: (001)-2×1; cover of the other sites: none; site: whichever two nearby dimer atoms give the lowest path)", "what_changes": "the crystal", "here": "Ge, at whichever two nearby dimer atoms give the lowest path (bare Ge and bare Ge)"}], "method": {"slab": "The slab has 7 atomic layers, and was built at the bulk's r²SCAN+rVV10 lattice constants. Its lowest two layers are held, as is the underside's ending of H. The top's reconstruction and cover were chosen, and weren't tested against others. For this record DFT relaxed all but the 64 held atoms of the slab's 144 (Ge₁₁₂H₃₂), in a periodic cell of 16.00 by 16.00 Å at 90° (2.56 nm²) that is 27.5 Å high.", "dft": "Plane-wave PAW DFT in our DFT code, with a cutoff of 510 eV (around which the plane waves fade out), the single k-point (0.25, 0.25), Gaussian smearing of 0.02 eV and a dipole correction. Each gas is one molecule in a box, at the same cutoff. Structures were converged on r²SCAN+rVV10's own forces, to 0.03 eV/Å unless a doubt says otherwise, by our optimiser, in which a learned potential only chooses the next point. Each energy is then a single point with a search for lower electronic states, magnetic ones included. The values in HSE06-D3(BJ), rev-vdW-DF2 and RPBE are such single points on r²SCAN+rVV10's structures, and not those methods' own minima or saddles. RPBE has no dispersion term, so can put a state that dispersion binds, as it does a large adsorbed molecule, far too high.", "search": "Paths were searched with the potential PET-MAD (PET-MAD-S 1.6, learned from r²SCAN without spin), with D3(BJ) added. From 10 choices of reacting atoms it relaxed 144 poses with the bonds half made, tried to climb from 23 of them to saddles, and drove the bonds from 10 other starts, and found 11 paths, repeats included. The choices were of these sorts: the two halves go to the two atoms of one dimer; the two halves go to neighbouring atoms of two dimers in one row; the two halves go to facing atoms of two dimer rows; the two halves go to opposite ends of two neighbouring dimers. One of the lowest paths was then tried in DFT. A lower path, or another reaction altogether, may exist. Any barrier between the gas and the path's start wasn't searched for in DFT. For the adsorbed gas, DFT also began from a like step's form, with this step's elements put in and relaxed on a learned potential.", "zero_point_terms": "They are harmonic, from the vibrations of 13 atoms at and around the reacting bonds, with all the others held. Each is for r²SCAN+rVV10's own states, and needn't suit a method whose value is between others."}, "known_errors": ["This sort of step missed our check against measurements. Against 3 measured activation energies of hydrides' and HCl's sticking on Si(001) and Ge(001), with zero-point terms added and the lowest of our mechanisms for each, r²SCAN+rVV10 was off by 0.33 eV on average (98% of their mean size), and too low in each. On the same structures the error was 0.26 eV (77%) in HSE06-D3(BJ), 0.21 eV (62%) in rev-vdW-DF2, 0.19 eV (57%) in RPBE. An apparent activation energy of sticking is only a rough measure of the saddle's energy from the gas.", "In 94 random steps of this kind, a second search with two to four times the tries found a path more than 0.1 eV lower, or one with no barrier, in 6, where barriers averaged 1.0 eV. Six slower ones hadn't ended, and neither search can find a mechanism that wasn't among its routes.", "On our structures, mostly of non-metals, VASP's single points repeated 133 of r²SCAN+rVV10's barriers to 0.008 eV on average (1% of their mean size), and 159 reaction energies to 0.012 eV (1%). A finer k-mesh moved such values by under 0.01 eV on average (under 1%), and by 0.17 eV at most.", "Energies are electronic ones, extrapolated to no smearing, with no zero-point, thermal or entropy terms and no spin–orbit coupling. They hold for this slab and coverage, and the slab's size wasn't varied for this case."], "reacting_bonds": {"site_and_mechanism": "the two halves go to facing atoms of two dimer rows", "bonds_to_form": ["Si145–Ge10", "Cl146–Ge11"], "bonds_to_break": ["Si145–Cl146"]}, "outcome": "No barrier was found along this path. DFT followed it downhill to the reacted state. It starts 0.19 eV below the reactants apart, with the gas's nearest atom 3.5 Å from one of the surface's. The gas can also stay whole, as the adsorbed complex, and the barrier from that is unknown.", "values": [{"quantity": "barrier from the path's start to its end", "definition": "No saddle was found, in r²SCAN+rVV10. The other methods didn't test that.", "eV": {"r²SCAN+rVV10": 0.0}}, {"quantity": "adsorption energy", "definition": "The energy of the adsorbed complex less that of the reactants apart. It's negative where the gas binds, before it reacts. Only places near the reacting sites were searched.", "eV": {"r²SCAN+rVV10": -0.49, "HSE06-D3(BJ)": -0.64, "rev-vdW-DF2": -0.45, "RPBE": 0.18}, "agreement": "The slab's 3 methods with dispersion agree on the sign, and span 0.19 eV, or 39% of r²SCAN+rVV10's value. RPBE, without dispersion, has the opposite sign to r²SCAN+rVV10.", "zero_point_term_to_add_eV": {"r²SCAN+rVV10": 0.02}}, {"quantity": "reaction energy", "definition": "The energy of the path's end less that of the reactants apart. It's negative where the step releases energy. The product is the minimum in which this path ends, and may not be the lowest.", "eV": {"r²SCAN+rVV10": -1.17, "HSE06-D3(BJ)": -1.24, "rev-vdW-DF2": -0.93, "RPBE": -0.47}, "agreement": "The slab's 3 methods with dispersion agree on the sign, and span 0.31 eV, or 26% of r²SCAN+rVV10's value. RPBE, without dispersion, has the same sign as r²SCAN+rVV10.", "zero_point_term_to_add_eV": {"r²SCAN+rVV10": 0.01}}, {"quantity": "reaction energy to the lowest product found", "definition": "The same equation's energy, to the lowest product of a separate search over sites and conformers, which a learned potential proposed and DFT relaxed. No path to that product was calculated. This case's series take this value. Its route or site, before it relaxed: the two halves go to the two atoms of one dimer. In it Ge11 is bonded to Cl146, Ge27, Ge23 and Ge12; Ge12 is bonded to Si145, Ge28, Ge24 and Ge11; Si145 is bonded to H147, H149, H148 and Ge12; Cl146 is bonded to Ge11.", "eV": {"r²SCAN+rVV10": -1.49, "HSE06-D3(BJ)": -1.6, "rev-vdW-DF2": -1.2, "RPBE": -0.77}, "agreement": "The slab's 3 methods with dispersion agree on the sign, and span 0.40 eV, or 27% of r²SCAN+rVV10's value. RPBE, without dispersion, has the same sign as r²SCAN+rVV10."}], "states": {"about": "All of these are r²SCAN+rVV10's, unless a key names another method. An atom's number is its place in the cell, and a bonded neighbour is any atom within about 1.3 times the sum of the covalent radii, which at a saddle can be a mere contact. Energies count from the surface before the step, with any arriving gas far away. Stiff vibrations are the harmonic ones above 1300 cm⁻¹, of the atoms around the reacting bonds alone. Bader's charges are left out where their basins were doubtful, and on a slab with covalent bonds between like atoms, where their signs can mislead. Löwdin's are on another scale, and are too positive by the electrons that their orbitals miss, as their mean shows. A slab's gap and edges are those of the whole thin slab at its k-points, surface states and underside included, so they aren't the material's own. Those points omit Γ, so they can overstate even the slab's gap, and serve only to compare states. Where a molecule has no bound empty level, its LUMO is a state of its box. The dipole is the whole cell's, and is positive where its positive end is on top.", "in_order": [{"state": "the surface before the step", "is": "a minimum", "bonded_neighbours_Å": {"Ge10": "Ge22 2.53, Ge9 2.53, Ge26 2.53", "Ge11": "Ge27 2.44, Ge23 2.44, Ge12 2.53"}, "loewdin_charges_e": {"Ge10": -0.09, "Ge11": 0.2, "mean of all atoms": 0.03}, "gap_eV": {"r²SCAN+rVV10": 0.72, "HSE06-D3(BJ)": 1.07}, "band_edges_from_the_vacuum_eV": {"r²SCAN+rVV10": {"highest_filled": -5.14, "lowest_empty": -4.41}, "HSE06-D3(BJ)": {"highest_filled": -5.23, "lowest_empty": -4.15}}, "dipole_e_Å": -0.1}, {"state": "the arriving gas", "is": "a molecule of SiH₃Cl", "lengths_Å": {"Si145–Cl146": 2.05}, "stiff_vibrations_per_cm": [2246, 2255, 2256], "bonded_neighbours_Å": {"Si145": "H148 1.48, H147 1.48, H149 1.48, Cl146 2.05", "Cl146": "Si145 2.05"}, "loewdin_charges_e": {"Si145": 0.8, "Cl146": -0.26, "mean of all atoms": 0.06}, "homo_lumo_gap_eV": {"r²SCAN+rVV10": 7.31, "HSE06-D3(BJ)": 7.88}}, {"state": "the adsorbed complex", "is": "a minimum off the path, the lowest that was found with the gas whole, which may lie at another site", "energy_eV": -0.49, "lengths_Å": {"Si145–Cl146": 2.09, "Cl146–Ge10": 2.87, "H148–Ge26": 2.91}, "stiff_vibrations_per_cm": [2207, 2262, 2278], "bonded_neighbours_Å": {"Ge10": "Ge22 2.45, Ge26 2.45, Ge9 2.56", "Ge26": "Ge10 2.45, Ge41 2.47, Ge42 2.48, Ge14 2.53", "Si145": "H148 1.47, H149 1.47, H147 1.48, Cl146 2.09", "Cl146": "Si145 2.09", "H148": "Si145 1.47"}, "loewdin_charges_e": {"Ge10": 0.2, "Ge26": -0.01, "Si145": 0.78, "Cl146": -0.17, "H148": -0.09, "mean of all atoms": 0.03}, "gap_eV": {"r²SCAN+rVV10": 0.74, "HSE06-D3(BJ)": 1.09}, "dipole_e_Å": 0.09}, {"state": "the path's start", "is": "no minimum, but the point from which DFT's free relaxation began, as the potential's search placed it", "energy_eV": -0.19, "lengths_Å": {"Si145–Ge10": 4.11, "Cl146–Ge11": 4.46, "Si145–Cl146": 2.06}}, {"state": "the path's end", "is": "a minimum", "energy_eV": -1.17, "lengths_Å": {"Si145–Ge10": 2.39, "Cl146–Ge11": 2.22, "Si145–Cl146": 3.99}, "stiff_vibrations_per_cm": [2207, 2227, 2242], "bonded_neighbours_Å": {"Ge10": "Si145 2.39, Ge26 2.46, Ge22 2.46, Ge9 2.50", "Ge11": "Cl146 2.22, Ge27 2.47, Ge23 2.47, Ge12 2.59", "Si145": "H147 1.48, H149 1.48, H148 1.49, Ge10 2.39", "Cl146": "Ge11 2.22"}, "loewdin_charges_e": {"Ge10": -0.01, "Ge11": 0.28, "Si145": 0.46, "Cl146": -0.3, "mean of all atoms": 0.03}, "gap_eV": {"r²SCAN+rVV10": 0.56, "HSE06-D3(BJ)": 0.89}, "dipole_e_Å": -0.25}]}, "structures": {"about": "Positions in Å of the reacting groups and the atoms that hold them, with the vacuum along +z. The slab is periodic in its plane, so two bonded atoms may be printed a cell apart. The minima and saddles are r²SCAN+rVV10's.", "the path's start": "Ge9 0.99 8.00 14.90; Ge10 3.37 8.00 15.74; Ge11 9.00 8.00 14.92; Ge12 11.39 8.00 15.75; Ge22 3.92 6.13 14.13; Ge23 8.09 5.87 14.13; Ge26 3.92 9.88 14.13; Ge27 8.09 10.13 14.13; Si145 6.05 7.92 18.86; Cl146 8.05 8.22 19.27; H147 5.94 6.85 17.85; H148 5.37 7.52 20.12; H149 5.49 9.19 18.35", "the path's end": "Ge9 0.79 8.00 14.89; Ge10 3.26 8.00 15.31; Ge11 8.82 8.00 15.29; Ge12 11.36 8.00 15.83; Ge22 3.95 6.01 14.04; Ge23 8.13 5.92 14.15; Ge26 3.96 9.99 14.06; Ge27 8.14 10.08 14.15; Si145 3.79 7.91 17.64; Cl146 7.76 8.02 17.24; H147 4.79 6.84 17.87; H148 2.54 7.58 18.37; H149 4.30 9.22 18.09"}, "run_times": ["relaxations with the learned potential PET-MAD and D3(BJ) (144 atoms): 27 s on 8 vCPUs (AMD EPYC).", "r²SCAN+rVV10 relaxation in our DFT code, with the learned potential PET-MAD choosing the steps, 11 runs (144 to 151 atoms): 70 to 513 s each on 16 vCPUs (AMD EPYC, AMD EPYC 9755, Intel Xeon).", "r²SCAN+rVV10 single point in our DFT code, with a search for lower electronic states, 12 runs (144 to 149 atoms): 153 to 1,026 s each on 16 vCPUs (AMD EPYC, AMD EPYC 9755, Intel Xeon).", "search for the step's paths with the learned potential PET-MAD and D3(BJ) (149 atoms): 3,943 s on 16 vCPUs (AMD EPYC).", "r²SCAN+rVV10 relaxation of a molecule in our DFT code, with the learned potential PET-MAD choosing the steps (5 atoms): 15 s on 8 vCPUs (AMD EPYC).", "r²SCAN+rVV10 single point of a molecule in our DFT code, with a search for lower electronic states (5 atoms): 17 s on 8 vCPUs (AMD EPYC).", "r²SCAN+rVV10 search for saddles and their ends in our DFT code, with the learned potential PET-MAD choosing the steps (149 atoms): 664 s on 16 vCPUs (AMD EPYC).", "rev-vdW-DF2 single point of a molecule in our DFT code, with a search for lower electronic states (5 atoms): 19 s on 8 vCPUs (AMD EPYC).", "RPBE single point of a molecule in our DFT code, with a search for lower electronic states (5 atoms): 10 s on 8 vCPUs (AMD EPYC).", "HSE06-D3(BJ) single point of a molecule in our DFT code, with a search for lower electronic states (5 atoms): 18 s on 8 vCPUs (AMD EPYC).", "rev-vdW-DF2 single point in our DFT code, with a search for lower electronic states, 2 runs (144 to 149 atoms): 159 to 198 s each on 16 vCPUs (AMD EPYC).", "RPBE single point in our DFT code, with a search for lower electronic states, 2 runs (144 to 149 atoms): 130 to 213 s each on 16 vCPUs (AMD EPYC).", "HSE06-D3(BJ) single point in our DFT code, with a search for lower electronic states (144 atoms): 44 s on one H200.", "rev-vdW-DF2 single points on 2 structures in our DFT code, with a search for lower electronic states (149 atoms): 785 s on 16 vCPUs (AMD EPYC 9755).", "RPBE single points on 2 structures in our DFT code, with a search for lower electronic states (149 atoms): 699 s on 16 vCPUs (AMD EPYC 9755).", "HSE06-D3(BJ) single points on 2 structures in our DFT code, with a search for lower electronic states (149 atoms): 82 s on one H100.", "r²SCAN+rVV10 force constants by finite differences in our DFT code, 3 runs (144 to 149 atoms): 1,836 to 4,807 s each on 16 vCPUs (AMD EPYC, AMD EPYC 9755, AMD EPYC 9R45).", "r²SCAN+rVV10 force constants by finite differences in our DFT code (5 atoms): 81 s on 8 vCPUs (AMD EPYC).", "search for the lowest product with the learned potential PET-MAD and D3(BJ) (149 atoms): 403 s on 16 vCPUs (AMD EPYC).", "HSE06-D3(BJ) single point in our DFT code, with a search for lower electronic states (149 atoms): 40 s on one H100."]}